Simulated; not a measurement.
{"step": "CHCCHCHC* → CCHCHC* + CH*", "face": "C49-TiSi₂(021)", "about": "Part of a network of reactions for the thermal atomic layer deposition of TiSi2 on itself. The slab was cut from the crystal at rev-vdW-DF2's lattice (a = 3.537, b = 13.585, c = 3.572 Å), and is 8.6 Å thick, with its lowest 56% of atoms held and Si outermost. In rev-vdW-DF2 it had the lowest surface energy, by only 0.1%, of 34 endings of 9 low-index faces that aren't polar, each in its smallest cell, at chemical potentials midway between those of the film's equilibria with its two neighbouring solids. In rev-vdW-DF2's tests of this slab with Cl, CO and an adatom, a finer k-mesh than the energies' moved an energy of adsorption by up to 0.010 eV (0.7%), a wider cell (where the site was the same) by 0.01 eV (0.8%), and more held layers by 0.04 eV (3.3%), where the percentages are of those energies' mean size. By rev-vdW-DF2's static energies this ending would take up more Si even at the film's Si-poor limit, so a lone fragment here binds to a face that would probably be partly covered. The solid TiSi2 of a cycle's reactions is the usual form, against which this one's static energy is -0.015 eV an atom in rev-vdW-DF2. The film is taken to be this form of the crystal, though it may grow in another, or be amorphous.", "method": "Plane-wave PAW DFT in our DFT code. rev-vdW-DF2 made the structures and vibrations, from starts that learned potentials proposed, and r²SCAN+rVV10, optB88-vdW and RPBE are single points on those structures. optB88-vdW is close kin to rev-vdW-DF2, so their agreement shows little, and RPBE has no dispersion, so it binds large fragments too weakly. A star marks what is adsorbed. Each fragment is alone in its cell on a clean face, where a film that grows is crowded and rough. Energies are electronic, with no zero-point energy unless they say so. The slab is Ti30Si60, with its lowest 50 atoms held, in a cell of 1.36 nm² by 25 Å, with a dipole correction. Its k-mesh is 2×2 shifted for structures and 3×3 for energies, which are extrapolated from a Gaussian smearing of 0.2 eV. Each energy had a search for lower electronic states. rev-vdW-DF2's also tested for a magnet, and the other methods have spin only where it found one. Wavenumbers are with the slab held still, so by the reduced mass the stretch of a bond to one of its atoms is too low, by up to about half where that atom is much the lighter. Reactants and products are each at their lowest found, and apart, from runs that aren't among those timed here. Atoms count as bonded within 1.22 times the sum of their covalent radii plus 0.1 Å, and hollows of different stacking aren't told apart.", "search": "The learned potential PET-MAD began 18 scans and 40 guesses with the bonds half made, and refined the lowest, which it also tried at 24 other places. Another learned potential climbed from 32 copies of the lowest tops. DFT tried 1 of the lowest paths, and a lower one may exist. Moves between sites and conformers are taken to be faster than the step. One calculator jumped between all these structures, which is the likely cause of any warning on its trajectory's energy.", "known_errors": ["Against 15 barriers of small molecules on Ru, Rh, Ir and NiAl, derived from measurements (three are those of functionals that match molecular beams, one of them RPBE), the mean absolute error was 0.41 eV (46% of the mean size) in rev-vdW-DF2, 0.50 (55%) in r²SCAN+rVV10, 0.35 (39%) in optB88-vdW and 0.16 (18%) in RPBE. On average rev-vdW-DF2 put the 7 from the gas 0.56 eV (77%) too low, the 5 splittings on the surface 0.29 eV (31%) too low and the 3 recombinations 0.28 eV (22%) too high. In rev-vdW-DF2, 29 differences between them of over 0.2 eV (0.87 on average) were 58% off, and 86% had the right sign. So rev-vdW-DF2 missed our pass mark (0.2 eV and 25%, with differences under 50% off and 85% right in sign). RPBE met it. Trends between faces are barely tested. No measured case had a halogen, a precursor or a large ligand, or was on Mo or a silicide.", "A random 162 steps were searched again on PET-MAD alone, about three times as hard and from another seed. In rev-vdW-DF2 its top was over 0.1 eV lower (about 14% of a typical barrier) in 24, and that much higher in 11. Only 10 of the lower ones were converged saddles that lead to the products, and those were at most 0.5 eV lower.", "As a test of the program alone, VASP made r²SCAN+rVV10 single points on the same structures for 1099 steps of smaller fragments without spin. Its barriers differed from our DFT code's by a mean 0.004 eV (0.6% of their mean size), and by at most 0.03."], "outcome": "The top is a saddle that was converged on DFT's forces, with a negative curvature along its mode. DFT relaxations from its two sides gave the structures before and after it. Those could stop at 0.05 eV/Å, so either may be a shelf and no true minimum.", "top_above_the_reactants_eV": {"rev-vdW-DF2": 1.63, "r²SCAN+rVV10": 1.62, "optB88-vdW": 1.57, "RPBE": 1.51, "range": "0.12 eV, 8% of their mean size (0.06 eV without RPBE)"}, "reaction_energy_eV": {"rev-vdW-DF2": -0.07, "r²SCAN+rVV10": -0.31, "optB88-vdW": -0.09, "RPBE": -0.13, "range": "0.24 eV, 160% of their mean size (0.24 eV without RPBE)", "signs": "agree"}, "rates": {"about": "By transition-state theory, at kT/h over the highest in free energy of the top and the two sides, with no tunnelling, diffusion or count of equivalent paths. Where two fragments meet, a constant is per site, and is to be multiplied by both coverages. The adsorbate's atoms vibrate harmonically on a rigid slab, with imaginary modes and those under 50 cm⁻¹ raised to that, which understates the entropy of what is loosely bound.", "°C": [200, 300, 400], "forward": {"rev-vdW-DF2_zero_point_change_to_the_top_eV": -0.09, "rev-vdW-DF2_prefactor_over_the_top_at_300_°C_per_s": "1.4e+13", "log10_rate_constant_per_s": {"rev-vdW-DF2": [-3.3, -0.4, 1.7], "r²SCAN+rVV10": [-3.2, -0.3, 1.8], "optB88-vdW": [-2.7, 0.2, 2.1], "RPBE": [-2.1, 0.7, 2.6], "range": [1.2, 1.1, 0.9], "range_without_RPBE": [0.6, 0.6, 0.4]}}, "backward": {"rev-vdW-DF2_zero_point_change_to_the_top_eV": -0.01, "rev-vdW-DF2_prefactor_over_the_top_at_300_°C_per_s": "5.2e+12", "log10_rate_constant_per_s": {"rev-vdW-DF2": [-5.3, -2.1, 0.1], "r²SCAN+rVV10": [-7.7, -4.2, -1.6], "optB88-vdW": [-4.9, -1.8, 0.4], "RPBE": [-4.7, -1.6, 0.5], "range": [3.0, 2.6, 2.1], "range_without_RPBE": [2.8, 2.4, 2.0]}}}, "in_rev-vdW-DF2": {"apart": {"CHCCHCHC*": "C to 2 Si and 2 Ti; C to 1 Ti; C to 1 Si and 1 Ti (×2)", "CH*": "C to 2 Si and 2 Ti", "CCHCHC*": "C to 2 Si and 1 Ti (×2)"}, "along_the_path": {"before": {"eV_against_the_top_on_the_structures_mesh": -0.89, "parting_C6–C7_Å": 1.4, "bonded": "C to 2 Si and 2 Ti; C to 1 Si and 1 Ti (×2)"}, "top": {"eV_against_the_top_on_the_structures_mesh": 0.0, "parting_C6–C7_Å": 2.32, "bonded": "C to 2 Si and 2 Ti; C to 1 Si and 1 Ti; C to 1 Si and 2 Ti"}, "after": {"eV_against_the_top_on_the_structures_mesh": -0.01, "parting_C6–C7_Å": 2.56, "bonded": "C to 2 Si and 2 Ti; C to 1 Si and 1 Ti; C to 1 Si and 2 Ti"}}, "at_the_top": {"bonds_to_the_slab_Å": {"C1–Si(s)": [1.87, 1.88], "C1–Ti(s)": [2.5, 2.57], "C6–Si(s)": [1.94], "C6–Ti(s)": [1.99], "C7–Si(s)": [1.84], "C7–Ti(s)": [2.19, 2.25]}, "own_bonds_Å": {"C1–C2": 1.45, "C2–H3": 1.1, "C2–C4": 1.4, "C4–H5": 1.1, "C4–C6": 1.41, "C7–H8": 1.09}, "bader_charge_e": -3.8, "bader_charges_e": {"C1": -1.66, "C2": -0.0, "H3": 0.04, "C4": -0.01, "H5": 0.04, "C6": -0.96, "C7": -1.3, "H8": 0.07}, "work_function_eV": {"clean": 4.95, "with_it": 4.61}, "d_band_centre_of_the_bonded_atoms_when_clean_eV": 1.01, "largest_move_of_a_slab_atom_Å": 0.41, "wavenumbers_cm-1": "52i 165 266 289 303 363 381 462 498 578 662 694 754 823 834 892 1039 1124 1178 1347 1367 3007 3027 3068", "structure_Å": "C1 0.00 0.00 0.45; C2 0.38 0.51 1.76; H3 -0.11 0.10 2.65; C4 1.34 1.52 1.88; H5 1.61 1.88 2.88; C6 1.92 2.09 0.73; C7 4.22 1.93 0.54; H8 4.14 1.58 1.57; Ti(s) -1.52 0.95 -1.31; Ti(s) 1.20 -1.44 -1.31; Si(s) 1.05 1.08 -0.67; Si(s) -1.19 -1.41 0.10; Ti(s) 2.77 3.00 -0.82; Ti(s) 5.36 0.83 -0.98; Si(s) 5.28 3.38 0.10"}}, "run_times": ["a search for a fragment's poses with the learned potential PET-MAD (98 atoms): 841 s on 16 vCPUs (Intel Xeon).", "a search for a step's saddles with the learned potential PET-MAD (98 atoms): 415 s on 16 vCPUs (Intel Xeon).", "rev-vdW-DF2 search for a saddle and its ends in our DFT code, with the learned potential PET-MAD choosing the steps (98 atoms): 425 s on 16 vCPUs (AMD EPYC).", "rev-vdW-DF2 relaxation of a slab in our DFT code (90 atoms): 52 s on 16 vCPUs (Intel Xeon).", "rev-vdW-DF2 single point on a slab in our DFT code, with a search for lower electronic states, 3 runs (90 to 98 atoms): 31 to 283 s each on 16 vCPUs (AMD EPYC, Intel Xeon).", "r²SCAN+rVV10 single point on a slab in our DFT code, with a search for lower electronic states, 2 runs (90 to 98 atoms): 119 to 184 s each on 16 vCPUs (AMD EPYC).", "optB88-vdW single point on a slab in our DFT code, with a search for lower electronic states, 2 runs (90 to 98 atoms): 33 to 71 s each on 16 vCPUs (AMD EPYC).", "RPBE single point on a slab in our DFT code, with a search for lower electronic states, 2 runs (90 to 98 atoms): 41 to 44 s each on 16 vCPUs (AMD EPYC).", "searches for saddles and their ends with a learned potential, and not DFT (98 atoms): 22 s on one shared H100.", "rev-vdW-DF2 force constants of an adsorbate by finite differences in our DFT code, 2 runs (98 atoms): 278 to 421 s each on 16 vCPUs (AMD EPYC)."]}